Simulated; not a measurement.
{"property": "core-level binding energies and their shifts (XPS)", "surface": "bare NiSi(010), in the setting Pnma, whose b is the shortest axis", "species": "WF6 (tungsten hexafluoride), adsorbed whole. 2 of its F are each bonded to 1 Si of the surface.", "structure_from": "r²SCAN+rVV10 in our DFT code relaxed it, after a search with a learned potential. It's the lowest structure found in which the adsorbate stays whole, but the search also met a lower product of a reaction. In that functional it lies at -1.64 eV from the clean slab and the free adsorbate.", "series": ["Core levels after adsorption of compounds of W on bare NiSi(010), in the setting Pnma, whose b is the shortest axis, changing the ligands", "Core levels after adsorption of the compounds MF6 on bare NiSi(010), in the setting Pnma, whose b is the shortest axis, changing the central atom M", "Core levels after adsorption of WF6 on bare silicides and aluminides, changing the compound"], "slab": "The slab was cut from the bulk crystal, with 5 atomic layers. The lowest 2 are held at the bulk's places. Here its cell has 40 Ni, 40 Si, W and 6 F in all, on 1.13 nm², which makes 0.89 of the added species per nm². This five-layer slab takes a (1×2) distortion of up to 0.5 Å, which is calculated and not a measured one, and an adsorbate can change it. The clean face is metastable, as a rearranged form of a slab of 80 atoms lies about 0.1 eV lower in r²SCAN+rVV10.", "definition": "A binding energy is the energy that takes one electron out of that atom's core shell, with the other electrons relaxed and the nuclei held, as in the main line of an X-ray photoelectron spectrum (XPS). It counts from the Fermi level. For a shift from a gas, the clean face's work function is added. A shift is this line less the other, so that a positive one is a higher binding energy. Its initial-state part is the change in the depth of the shell's Kohn–Sham level without a hole, and its final-state part is the rest, which is negative where the hole is better screened. Satellites, multiplets and vibrations are left out.", "method": "Plane-wave PAW DFT in VASP 6.6.1, in r²SCAN, RPBE and PBEsol, all on that one structure, with a cutoff of 450 eV, real-space projectors, Gaussian smearing of 0.15 eV, a shifted 3×3 mesh, and the Coulomb kernel cut off across the vacuum. The PAW files are Ni, Si_GW, W_sv_GW and F. Each energy is the difference of two self-consistent total energies, with and without the hole (ΔSCF). The hole is spherical and has no spin, and the rest of the core is frozen. The runs are spin-polarised, with a free moment. The electron goes to the Fermi level. Our own classical correction, for a charge and its mirror image with the calculated dipole, takes out the repulsion of the hole's periodic images. Charges are Bader's, from critic2, and count the hole's own. They're only a rough guide to a shift, since a hole makes its atom's basin swell, and the border between two atoms of one element moves easily. So a species' gain of Bader electrons overstates what the hole draws from the slab, most of all where its atom is bonded to the surface. A bond here is a distance within about 0.4 Å of the sum of two covalent radii.", "scale": "The calculation gives only differences, so each functional is made to match one measured line of each element, which no shift depends on: W 4f7/2 at 31.4 eV from the Fermi level in tungsten (as given by the X-Ray Data Booklet); F 1s at 694.31 eV in HF gas (as given by Beach, 1985); Si 2p3/2 at 107.1 eV in SiH4 gas (our estimate from the 107.3 eV that Ozaki et al., 2016 give for Si 2p, which we take for the doublet's centre); Ni 2p3/2 at 852.8 eV from the Fermi level in NiAl (as given by Hsu et al., 1988).", "known_errors": "Our lab check was on faces of metals, clean and with atoms or small molecules. r²SCAN missed 19 measured shifts of the substrate's own top atoms by 0.07 eV on average, or 20% of their mean size (RPBE by 0.06 eV and PBEsol by 0.06 eV), and by 0.1 at most, and had the right sign in 15 of the 15 of 0.2 eV or more. It missed 34 binding energies by 0.20 eV on average, or 0.05% (RPBE by 0.26 eV and PBEsol by 0.27 eV), and by 0.7 at most. In a change of those from one species or surface to another it missed by 0.29 eV, or 23% of the changes' mean size. That met our own marks. It had no case like this one, with such a species on this sort of substrate, so these values' errors may be larger. A transition metal's own line in a compound is less sure: r²SCAN missed 6 measured shifts of Ti, Cr, Fe and Co between gases by 0.45 eV on average, or 18% (HSE06 by 0.30 eV). The scale of W and Ni is set in a metallic crystal, and carries over to other materials less well. On such scales r²SCAN's binding energies of gases were off from measurements by -0.1 to +0.1 eV for Sn, -1.2 to -0.3 eV for Ti, -1.1 to -0.3 eV for Cr, +0.3 to +0.4 eV for Fe and +0.2 to +0.9 eV for Co (at most 0.3%), and no other element was tested. A distance between such a line and another element's has that error too, and shifts between like compounds should be surer. On the molecules by which we chose the PAW files, r²SCAN's shifts differed on average from those of all-electron PySCF, whose whole core relaxes, by 0.07 eV for W (1%; 4 molecules; 0.03 eV in the final-state part alone), 0.03 eV for F (3%; 8 molecules; 0.01 eV in the final-state part alone), 0.18 eV for Si (7%; 6 molecules; 0.11 eV in the final-state part alone) and 0.08 eV for Ni (8%; 3 molecules; 0.23 eV in the final-state part alone). In tests on Al, Cu or Ru, a line moved by 0.02 eV on average and 0.07 at most with the holes twice as far apart, at the same coverage (6 holes, in PBEsol); by 0.01 eV on average and 0.02 at most with a finer k-mesh (6 holes, in PBEsol); by 0.04 eV on average and 0.14 at most with a cutoff of 600 eV and exact projectors (6 holes, in r²SCAN). At the top of a tall species the holes' distance moved one by 0.11 eV. No thicker slab of a metal was tested. No shift of a surface species from a free molecule was checked against measurements, and such a one also has the error of the face's vacuum level. The lines are for this coverage, and include the field of the species in the other cells. In three PBEsol tests outside metals, a quarter of the coverage moved a line by 0.14 to 0.37 eV, or 14 to 27% of the species' change to the vacuum level. A line also depends on its structure: bonds 0.02 Å shorter moved one molecule's Hf 4f by 0.22 eV.", "substrate": {"about": "Its own lines are of a hole in a supercell of 96 atoms of the bulk crystal, at the slab's calculated lattice. The scales' crystals have lattices of their own, so even a pure metal's line can differ a little from the one that sets its scale.", "binding_energy_eV": {"Ni 2p3/2": {"r²SCAN": 853.74, "RPBE": 853.68, "PBEsol": 853.66}, "Si 2p3/2": {"r²SCAN": 99.57, "RPBE": 99.68, "PBEsol": 99.77}}, "clean_face's_work_function_eV": {"r²SCAN": 4.72, "RPBE": 4.54, "PBEsol": 4.73}, "work_function_with_the_species_in_r²SCAN_eV": 5.25}, "lines": [{"line": "W 4f7/2", "atom": "W1", "which_is": "W in WF6, bonded to 6 F", "atoms_like_it_with_itself": 1, "bond_lengths_ang": {"F": [1.85, 1.86, 1.86, 1.88, 2.15, 2.16]}, "height_over_the_clean_face's_outermost_heavy_atom_ang": 3.0, "doubt": "The atom has a moment, so its measured line is split by the hole's spin, and this is only about the mean of those parts.", "binding_energy_eV": {"r²SCAN": 33.38, "RPBE": 33.46, "PBEsol": 33.51}, "shifts": [{"from": "free WF6's W bonded to 6 F", "eV": {"r²SCAN": -7.77, "RPBE": -7.18, "PBEsol": -6.94}, "initial-state_part_in_r²SCAN_eV": -3.0, "final-state_part_in_r²SCAN_eV": -4.77}], "in_r²SCAN": {"bader_charge_without_and_with_the_hole_e": [2.81, 2.52], "species'_gain_of_bader_electrons_with_the_hole": 1.19, "moment_without_and_with_the_hole_muB": [1.2, 2.02], "correction_for_the_hole's_images_already_included_eV": -0.01}}, {"line": "F 1s", "atom": "F2", "which_is": "F in WF6, bonded to W, and to Si of the surface", "atoms_like_it_with_itself": 2, "bond_lengths_ang": {"W": [2.16], "surface Si": [1.72]}, "height_over_the_clean_face's_outermost_heavy_atom_ang": 1.7, "binding_energy_eV": {"r²SCAN": 686.24, "RPBE": 686.2, "PBEsol": 686.34}, "shifts": [{"from": "free WF6's F bonded to W", "eV": {"r²SCAN": -2.43, "RPBE": -2.4, "PBEsol": -2.27}, "initial-state_part_in_r²SCAN_eV": 0.0, "final-state_part_in_r²SCAN_eV": -2.43}], "in_r²SCAN": {"bader_charge_without_and_with_the_hole_e": [-0.86, -0.11], "species'_gain_of_bader_electrons_with_the_hole": 0.55, "correction_for_the_hole's_images_already_included_eV": 0.0}}, {"line": "F 1s", "atom": "F3", "which_is": "F in WF6, bonded to W", "atoms_like_it_with_itself": 2, "bond_lengths_ang": {"W": [1.86]}, "height_over_the_clean_face's_outermost_heavy_atom_ang": 4.3, "doubt": "The hole draws much of an electron from the slab, although it lies over 4 Å above the surface. That state may be weak in a spectrum, whose main line would then lie higher.", "binding_energy_eV": {"r²SCAN": 684.45, "RPBE": 684.65, "PBEsol": 684.76}, "shifts": [{"from": "free WF6's F bonded to W", "eV": {"r²SCAN": -4.22, "RPBE": -3.95, "PBEsol": -3.85}, "initial-state_part_in_r²SCAN_eV": -1.35, "final-state_part_in_r²SCAN_eV": -2.87}], "in_r²SCAN": {"bader_charge_without_and_with_the_hole_e": [-0.6, 0.03], "species'_gain_of_bader_electrons_with_the_hole": 0.75, "range_of_the_like_atoms'_initial-state_shifts_from_this_one_eV": [0.0, 0.05], "correction_for_the_hole's_images_already_included_eV": -0.1}}, {"line": "F 1s", "atom": "F4", "which_is": "F in WF6, bonded to W", "atoms_like_it_with_itself": 2, "bond_lengths_ang": {"W": [1.85]}, "height_over_the_clean_face's_outermost_heavy_atom_ang": 3.0, "binding_energy_eV": {"r²SCAN": 684.77, "RPBE": 684.92, "PBEsol": 685.04}, "shifts": [{"from": "free WF6's F bonded to W", "eV": {"r²SCAN": -3.91, "RPBE": -3.68, "PBEsol": -3.57}, "initial-state_part_in_r²SCAN_eV": -0.84, "final-state_part_in_r²SCAN_eV": -3.07}], "in_r²SCAN": {"bader_charge_without_and_with_the_hole_e": [-0.61, 0.02], "species'_gain_of_bader_electrons_with_the_hole": 0.76, "range_of_the_like_atoms'_initial-state_shifts_from_this_one_eV": [0.0, 0.11], "correction_for_the_hole's_images_already_included_eV": -0.01}}, {"line": "Si 2p3/2", "atom": "Si5", "which_is": "surface Si bonded to 4 Ni and Si, and to F of the species", "atoms_like_it_with_itself": 2, "bond_lengths_ang": {"Ni": [2.24, 2.36, 2.37, 2.4], "Si": [2.44], "species F": [1.73]}, "height_over_the_clean_face's_outermost_heavy_atom_ang": 0.0, "binding_energy_eV": {"r²SCAN": 100.22, "RPBE": 100.25, "PBEsol": 100.35}, "shifts": [{"from": "the substrate's own line", "eV": {"r²SCAN": 0.65, "RPBE": 0.58, "PBEsol": 0.58}, "initial-state_part_in_r²SCAN_eV": 0.47, "final-state_part_in_r²SCAN_eV": 0.18}], "in_r²SCAN": {"bader_charge_without_and_with_the_hole_e": [0.83, 0.15], "correction_for_the_hole's_images_already_included_eV": 0.0}}], "agreement_of_the_functionals": {"shifts_whose_sign_they_agree_on": 5, "shifts_whose_sign_they_disagree_on": 0, "their_mean_span": "0.36 eV, or 9% of the shifts' mean size"}, "clean_face's_top_atoms'_binding_energies_in_r²SCAN_eV": ["Si bonded to 4 Ni and Si, 0.0 Å deep: 98.99", "Si bonded to 5 Ni, 0.0 Å deep: 99.49", "Si bonded to 6 Ni and Si, 1.7 Å deep: 99.35"], "structure": {"about": "In Å, with z along the outward normal. The atoms with lines are numbered, and the rest of the species and the slab's nearest atoms follow.", "cell_ang": [[10.179, 0.0, 0.0], [0.0, 11.095, 0.0], [0.0, 0.0, 21.0]], "atoms": ["W1 0.00 0.00 0.00", "F2 -1.59 -0.51 -1.36", "F3 -0.96 -0.95 1.27", "F4 -0.92 1.60 -0.02", "Si5 0.73 1.69 -3.01", "F 1.37 0.42 1.18", "F 1.17 1.06 -1.46", "F 0.79 -1.48 -0.85", "Si -1.86 -1.05 -2.97", "Ni -0.99 3.14 -3.03", "Ni -0.86 0.60 -4.37", "Ni 1.58 3.89 -3.16", "Ni 1.67 0.03 -4.46", "Si 2.62 2.24 -4.44", "Ni 1.54 -2.51 -2.96", "Si -0.01 4.11 -4.74", "Ni -3.54 -2.53 -3.03", "Si 0.74 1.14 -6.24", "Ni -0.98 -3.26 -3.17", "Si 3.26 -1.09 -3.09", "Ni -3.41 0.04 -4.35", "Si -2.47 2.24 -4.46"]}, "run_times": ["the ground state of a slab in VASP, in PBEsol and then RPBE and then r²SCAN (87 atoms): 5,881 s on 16 vCPUs (AMD EPYC).", "a core hole of a slab in VASP, in PBEsol and then RPBE and then r²SCAN, 5 runs (87 atoms): 3,263 to 6,736 s each on 16 vCPUs (AMD EPYC, Intel Xeon)."]}